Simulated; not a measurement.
{"formula": "Y3Ni3Ga8", "space_group": "Cm", "property": "electric field gradients and quadrupole couplings", "method": {"name": "r²SCAN", "program": "our DFT code", "known_error": "In our tests on 74 crystals, 83 quadrupole couplings of various elements lay typically 10% from the measured ones, and within 25% four times in five, though small ones can be far off."}, "notes": ["The gradients are for atoms at rest. Vzz is the tensor's principal value of largest size. A coupling is the size of eQVzz/h, for the isotope's tabulated quadrupole moment Q (Stone, IAEA, INDC(NDS)-0833, 2021). A site's number counts its element's sites in the structure's order."], "caution": "Some of these results are doubtful; see the notes after them.", "values": {"sites": {"Y1": {"Vzz_1e21_V_per_m2": -3.25, "asymmetry": 0.66}, "Y2": {"Vzz_1e21_V_per_m2": 4.61, "asymmetry": 0.43}, "Y3": {"Vzz_1e21_V_per_m2": 2.44, "asymmetry": 0.95}, "Ni1": {"Vzz_1e21_V_per_m2": -1.94, "asymmetry": 0.45, "isotope": "61Ni", "quadrupole_coupling_size_MHz": 7.6, "highest_NQR_line_MHz": 3.93}, "Ni2": {"Vzz_1e21_V_per_m2": -1.6, "asymmetry": 0.28, "isotope": "61Ni", "quadrupole_coupling_size_MHz": 6.28, "highest_NQR_line_MHz": 3.18}, "Ni3": {"Vzz_1e21_V_per_m2": 0.93, "asymmetry": 0.64, "isotope": "61Ni", "quadrupole_coupling_size_MHz": 3.63, "highest_NQR_line_MHz": 1.93}, "Ga1": {"Vzz_1e21_V_per_m2": 7.59, "asymmetry": 0.43, "Vzz_axis": "at 47° to its shortest bond (to Ni)", "isotope": "69Ga", "quadrupole_coupling_size_MHz": 31.4, "highest_NQR_line_MHz": 16.2}, "Ga2": {"Vzz_1e21_V_per_m2": 9.9, "asymmetry": 0.22, "Vzz_axis": "at 81° to its shortest bond (to Ni)", "isotope": "69Ga", "quadrupole_coupling_size_MHz": 40.9, "highest_NQR_line_MHz": 20.6}, "Ga3": {"Vzz_1e21_V_per_m2": 5.39, "asymmetry": 0.81, "Vzz_axis": "at 34° to its shortest bond (to Ga)", "isotope": "69Ga", "quadrupole_coupling_size_MHz": 22.3, "highest_NQR_line_MHz": 12.3}, "Ga4": {"Vzz_1e21_V_per_m2": -6.66, "asymmetry": 0.08, "Vzz_axis": "at 36° to its shortest bond (to Ni)", "isotope": "69Ga", "quadrupole_coupling_size_MHz": 27.5, "highest_NQR_line_MHz": 13.8}, "Ga5": {"Vzz_1e21_V_per_m2": 9.06, "asymmetry": 0.1, "Vzz_axis": "at 77° to its shortest bond (to Ni)", "isotope": "69Ga", "quadrupole_coupling_size_MHz": 37.5, "highest_NQR_line_MHz": 18.8}, "Ga6": {"Vzz_1e21_V_per_m2": 6.08, "asymmetry": 0.86, "Vzz_axis": "along b", "isotope": "69Ga", "quadrupole_coupling_size_MHz": 25.2, "highest_NQR_line_MHz": 14.1}, "Ga7": {"Vzz_1e21_V_per_m2": 7.77, "asymmetry": 0.83, "Vzz_axis": "along b", "isotope": "69Ga", "quadrupole_coupling_size_MHz": 32.1, "highest_NQR_line_MHz": 17.8}, "Ga8": {"Vzz_1e21_V_per_m2": -1.72, "asymmetry": 0.77, "Vzz_axis": "along c (towards a neighbouring Ni)", "isotope": "69Ga", "quadrupole_coupling_size_MHz": 7.11, "highest_NQR_line_MHz": 3.89}}}, "structure": {"cell": {"a": 15.442, "b": 4.109, "c": 9.492, "beta": 127}, "sites": [["Y", "2a", 0, 0, 0], ["Y", "2a", 0.2981, 0, 0.2878], ["Y", "2a", 0.6245, 0, 0.6209], ["Ni", "2a", 0.6452, 0, 0.0092], ["Ni", "2a", 0.6514, 0, 0.2783], ["Ni", "2a", 0.968, 0, 0.3182], ["Ga", "2a", 0.1518, 0, 0.4117], ["Ga", "2a", 0.1513, 0, 0.8841], ["Ga", "2a", 0.3084, 0, 0.8062], ["Ga", "2a", 0.4646, 0, 0.732], ["Ga", "2a", 0.468, 0, 0.1987], ["Ga", "2a", 0.8061, 0, 0.5803], ["Ga", "2a", 0.8066, 0, 0.0298], ["Ga", "2a", 0.9651, 0, 0.5592]], "relaxed_in": "r²SCAN", "starting_structure": "a calculated one from the Materials Project"}, "ground_state": {"method": "r²SCAN", "program": "our DFT code", "energy_above_hull_meV_per_atom": 62, "magnetic_order": "none"}, "notes_on_the_results": {"notes": ["By Löwdin's projections, Ga2's p orbital along the axis of Vzz holds 0.62 electrons, and the two across it 0.84 each on average; Ga5's p orbital along the axis of Vzz holds 0.66 electrons, and the two across it 0.85 each on average; Ga7's p orbital along the axis of Vzz holds 0.64 electrons, and the two across it 0.82 each on average. These counts move charge from anions to cations, so they compare only between sites with like neighbours, and to about 0.03 electron. In our tests such counts followed large changes of a gradient, but not always those of about 10%.", "The gradient at Ni1, Ni2 and Ni3 is less sure than the known error says. In our repeats of gradients over 0.3 × 10²¹ V/m² that passed our other checks, our DFT code's and VASP's sizes differed by over a quarter at 17 of 48 sites of Ni and 12 of 44 of Ir, against 4% of all others.", "At Y1, Y2, Y3, Ni1, Ni2 and Ni3, a coarser mesh of k-points may change the gradient by up to a quarter, or by 0.04 × 10²¹ V/m² where it is small.", "Where the asymmetry is near 1, Vzz's sign and axis say little."]}, "run_times": {"this_property": ["Our DFT code, r²SCAN single point with electric field gradients, 2 runs (14 atoms): 39 s (384 k-points) and 78 s (800 k-points) on 16 vCPUs (AMD EPYC).", "Our DFT code, r²SCAN single point (14 atoms, 384 k-points): 49 s on 16 vCPUs (AMD EPYC).", "Together these used 44 vCPU-minutes."]}}